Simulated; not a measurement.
{"formula": "PrCuPb", "space_group": "P6_3/mmc", "property": "Seebeck coefficient against doping and temperature", "of": {"carriers": "holes"}, "method": {"name": "Boltzmann equation at a constant relaxation time, on r²SCAN's bands with spin–orbit coupling", "program": "VASP 6.6.1 and BoltzTraP2 26.3.1", "known_error": "In our tests on six undoped semimetals at 300 K, it had the wrong sign in four, and missed the measured coefficients by 9 to 177 μV/K. In later tests with our DFT code on ScAs and WSi₂, whose bands overlap by over 1 eV, it had the right signs, and missed their small coefficients by up to 7 μV/K. Our only test on a doped crystal whose bands overlap by over 0.1 eV in r²SCAN was Cu₃SbSe₄, which is really a semiconductor, and there it missed measured coefficients by up to 340 μV/K."}, "notes": ["The bands are VASP's, with its own PAW files, since our DFT code can't give spin–orbit coupling with the PAW files that we made to hold 4f in the core. So their gap without the coupling can differ from the ground state's.", "Each mass is that of one parabolic band with as many holes and the same conductivity or Seebeck coefficient. Those are of the holes alone, and count the undoped crystal's own among them.", "The values without an axis are for grains of all orientations side by side.", "While one sign of carrier conducts, the coefficient depends on how the relaxation time changes with energy, and not on its length. The second set of values has scattering in proportion to the density of states, which in doped crystals missed measurements by more, nearly always falling short, and sometimes had the wrong sign. Among undoped semimetals it had the measured sign in CoSi, NbP, NbAs, TaAs and ScAs, but on r²SCAN's bands not in Fe₂VAl.", "Doping only moves the Fermi level in the static crystal's bands, which is crude at 10²¹ per cm³. Phonon drag and polarons are left out, and whether the crystal can be so doped or so heated isn't calculated.", "The remaining notes are on the crystal's structure and ground state.", "A real form can lie above another if it is made at high pressure or temperature. DFT can also misrank two forms, as r²SCAN puts rutile above anatase, and hcp Co above bcc.", "Pr is calculated as trivalent, with its 4f electrons held in the core, so their moment and levels are left out. Its PAW file is pslibrary's, regenerated with an added f projector that was set by agreement with VASP.", "The ground state's values with spin–orbit coupling are our DFT code's without it, plus the changes that VASP finds in r²SCAN, since our DFT code can't add it with our PAW files that hold 4f electrons in the core."], "caution": "Some of these results are doubtful; see the notes after them.", "values": {"net_doping_per_cm3": [1e+18, 1e+19, 1e+20, 1e+21], "seebeck_coefficient_microvolt_per_K": {"300 K": [-7, -7, -7, -5], "600 K": [-16, -16, -15, -10], "900 K": [-22, -22, -22, -14]}, "seebeck_coefficient_with_scattering_by_density_of_states_microvolt_per_K": {"300 K": [16, 16, 16, 5], "600 K": [20, 20, 19, 8], "900 K": [21, 21, 20, 7]}, "seebeck_coefficient_by_axis_microvolt_per_K": {"a": {"300 K": [-9, -9, -9, -8], "600 K": [-19, -19, -18, -16], "900 K": [-24, -24, -24, -19]}, "c": {"300 K": [5, 5, 5, 8], "600 K": [-1, -1, 1, 12], "900 K": [-14, -14, -11, 9]}}, "conductivity_over_relaxation_time_1e18_per_ohm_m_s": {"300 K": [120, 120, 120, 110], "600 K": [120, 120, 120, 110], "900 K": [120, 120, 120, 110]}, "conductivity_over_relaxation_time_by_axis_1e18_per_ohm_m_s": {"a": {"300 K": [150, 150, 150, 130], "600 K": [150, 150, 150, 130], "900 K": [150, 150, 150, 130]}, "c": {"300 K": [58, 58, 58, 64], "600 K": [60, 61, 61, 65], "900 K": [66, 66, 66, 67]}}, "undoped_seebeck_coefficient_microvolt_per_K": {"300 K": -7, "600 K": -16, "900 K": -22}, "undoped_seebeck_coefficient_with_scattering_by_density_of_states_microvolt_per_K": {"300 K": 16, "600 K": 20, "900 K": 21}, "undoped_seebeck_coefficient_by_axis_microvolt_per_K": {"a": {"300 K": -9, "600 K": -19, "900 K": -24}, "c": {"300 K": 5, "600 K": -1, "900 K": -14}}, "undoped_conductivity_over_relaxation_time_1e18_per_ohm_m_s": {"300 K": 120, "600 K": 120, "900 K": 120}, "undoped_conductivity_over_relaxation_time_by_axis_1e18_per_ohm_m_s": {"a": {"300 K": 150, "600 K": 150, "900 K": 150}, "c": {"300 K": 58, "600 K": 60, "900 K": 66}}, "undoped_carriers_of_each_sign_per_cm3": {"300 K": 8.2e+20, "600 K": 8.8e+20, "900 K": 1e+21}, "fermi_level_below_the_valence_band_top_eV": {"300 K": [0.95, 0.95, 0.96, 1.06], "600 K": [0.96, 0.96, 0.97, 1.07], "900 K": [0.98, 0.98, 0.98, 1.08]}, "conductivity_mass_in_electron_masses": {"300 K": [0.51, 0.51, 0.51, 0.55], "600 K": [0.51, 0.51, 0.52, 0.57], "900 K": [0.53, 0.53, 0.54, 0.6]}, "seebeck_mass_in_electron_masses": {"300 K": [0.83, 0.83, 0.85, 0.83], "600 K": [0.72, 0.72, 0.74, 0.78], "900 K": [0.68, 0.68, 0.69, 0.74]}, "overlap_of_these_bands_eV": 1.25}, "structure": {"cell": {"a": 4.617, "c": 8.095}, "sites": [["Pr", "2a", 0, 0, 0], ["Cu", "2c", "1/3", "2/3", 0.25], ["Pb", "2d", "1/3", "2/3", 0.75]], "relaxed_in": "r²SCAN", "starting_structure": "a calculated one from the Materials Project"}, "ground_state": {"method": "r²SCAN", "program": "our DFT code", "energy_above_hull_meV_per_atom": 46, "magnetic_order_without_4f_moments": "none"}, "notes_on_the_results": {"notes": ["The undoped crystal's own electrons and holes change the coefficient by 10 μV/K or more up to 10²¹ per cm³ at 300 K, up to 10²¹ at 600 K and up to 10²¹ at 900 K, and the second set's often at heavier doping and lower temperature too. Those values, of which some even have their sign reversed, hang on the overlap, and on giving electrons and holes the same relaxation time. r²SCAN can close a real gap. In our DFT code and without spin–orbit coupling, HSE06 gives these bands no gap.", "The bands have an overlap of 1.25 eV, against an overlap of 1.21 eV without spin–orbit coupling. A narrow gap or an overlap can change much with the method, and these results with it. The 4f electrons of Pr are held in the core. That leaves out their moments, which would scatter the carriers, and their levels, which may lie in the gap and trap them.", "Within 0.3 eV of their top, the valence bands have maxima at a point near k = (0, 0, 0.17) (2 valleys). Here k is in the reciprocal axes of the conventional cell. Valleys with a barrier of under 15 meV between them count as one.", "BoltzTraP2 interpolated the bands from 673 k-points that symmetry leaves distinct, and misses further points in and around the overlap by about 3 meV.", "If the real crystal has a gap, even HSE06 may leave it too narrow or closed, since the structure was relaxed without one, which can move the bonds that set it.", "The undoped values hang on the overlap, and the coefficient above all on the assumption that electrons and holes have the same relaxation time. At 300, 600 and 900 K the two sets disagree even in its sign, so the bands alone don't settle it.", "No doping that was calculated gives the coefficient the carriers' own sign, so they have no power factor.", "The remaining notes are on the crystal's structure and ground state.", "The crystal lies 46 meV per atom above another structure of this formula, one from Alexandria in space group F-43m."]}, "run_times": {"this_property": ["VASP, r²SCAN single point, 2 runs (6 atoms): 60 s (48 k-points, light settings) and 3.1 min (405 k-points) on 4 vCPUs (AMD EPYC).", "VASP, r²SCAN single point with band energies (6 atoms, 405 k-points, bands at 90 k-points): 2.3 min on 16 vCPUs (AMD EPYC).", "VASP, r²SCAN+SOC single point with band energies, 4 runs (6 atoms, 405 k-points): from 14 min (bands at 30 k-points) to 34 min (bands at 182 k-points) on 16 vCPUs, summing to 1.8 h.", "BoltzTraP2, band interpolation and Boltzmann transport (6 atoms, 24 bands, 673 irreducible k-points): 45 s on 4 vCPUs (Intel Xeon).", "BoltzTraP2, band interpolation and search for valleys (6 atoms, 24 bands, 673 irreducible k-points): 28 s on 4 vCPUs (Intel Xeon).", "Together these used 29 vCPU-hours."]}}